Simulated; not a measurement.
{"formula": "Ge", "space_group": "Fd-3m", "property": "a dopant's or impurity's charge states, levels and formation energy", "of": {"defect": "P on Ge's site"}, "series": ["Guests on Ge's site in Ge (Fd-3m)", "P on Ge's site in different crystals"], "results": {"r²SCAN": {"method": {"name": "r²SCAN supercell at one k-point, searched from several starting structures in PBEsol, corrected for its size, and set against HSE06's band edges, with the energies of the states that are stable or nearly so from a larger supercell of 128 atoms at four k-points", "program": "VASP 6.6.1 for the supercells and the alignment of the band edges, and our DFT code for the host's permittivities, gap in HSE06 and competing phases, with our own scripts for the search, the relaxations and the size correction", "known_error": "As it's run here, 16 levels of single donors were 0.12 eV from measured ones on average, or 39% of their mean depth. It gave no value for 4 more, which may be the harder ones. For impurities of all sorts it missed our pass mark in Ge, since it lacked over a fifth of the levels and it often mistook the change from one guest to another: 29 levels were 24% of the gap off on average, and mostly too high. The tests of the method as it's run here weren't blind: the calculation, and our rules for which values count, were refined after results on those cases had been seen, though nothing was fitted to them. With earlier builds and no larger supercell, a blind test missed our pass mark on 20 donors, whose depths were 0.15 eV from measured ones on average (75% of the mean depth). Formation energies were checked only for 8 interstitial 3d metals in Si, and were 0.43 eV (16%) from measured ones on average, and mostly too low.", "formation_energies": "They are VASP's, all lowered by 0.01 eV, which is our DFT code's difference from it on single points at a charge of +1, each with its own elements. That is because VASP's PAW files here are lighter."}, "values": {"host_band_gap_in_HSE06_eV": 0.76, "stable_charges": [1, 0], "transition_levels": [{"charges": "+1/0", "rests_on": "a hydrogen-like model with r²SCAN's band mass", "above_valence_band_eV": 0.76, "below_conduction_band_eV": 0.0, "kind": "shallow donor"}], "formation_energy_with_fermi_level_at_valence_band_top_eV": {"+1": 0.14, "0": 0.9}, "formation_energy_with_fermi_level_in_mid_gap_eV": 0.52, "growth_for_these_energies": {"favours_the_defect": "most", "chemical_potentials_from_elements_at_0_K_eV": {"P": -0.05, "Ge": 0.0}, "in_equilibrium_with": ["solid GeP from the Materials Project"]}}, "bader_charges": {"method": "Bader's partition of r²SCAN's density in our DFT code, on VASP's structures and spins, in units of e. They are usually much smaller than formal charges.", "by_the_cell's_charge": {"+1": {"guest": -0.61, "atom_that_it_replaces": 0.0, "nearest_neighbours": [{"element": "Ge", "count": 4, "mean_charge": 0.17, "in_the_perfect_crystal": 0.0}]}}}, "second_code": {"method": "Our DFT code repeated the stable states in r²SCAN as single points on VASP's structures and spins, with its own PAW files and its own energies of the elements. It then searched each for a lower electronic state, with the spin free and the atoms held. The structures, the band edges, any change in a larger supercell and any hydrogen-like estimate are taken from the first calculation, so those aren't checked.", "formation_energy_from_the_elements_in_mid_gap": {"VASP_eV": 0.48, "dft_eV": 0.47, "difference_as_percent": -2.1}, "search_by_charge": {"+1": "It found no state more than 0.05 eV lower."}}}, "HSE06": {"method": {"name": "HSE06 supercell at one k-point, with the atoms relaxed from where r²SCAN left them after a search in PBEsol, and corrected for its size, with r²SCAN's changes of energy in a larger supercell of 128 atoms at four k-points", "program": "Our DFT code, after the semilocal runs in VASP 6.6.1, with our own scripts for the search, the relaxations and the size correction", "known_error": "As it's run here, 19 levels of single donors were 0.10 eV from measured ones on average, or 32% of their mean depth. It gave no value for 1 more, which may be the harder ones. For impurities of all sorts it missed our pass mark in Ge, since it lacked over a fifth of the levels and it often mistook the change from one guest to another: 30 levels were 24% of the gap off on average, and mostly too high. The tests of the method as it's run here weren't blind: the calculation, and our rules for which values count, were refined after results on those cases had been seen, though nothing was fitted to them. With an earlier build of VASP, no larger supercell and the atoms held, a blind test missed our pass mark on 20 donors, whose depths were 0.13 eV from measured ones on average (59% of the mean depth)."}, "values": {"host_band_gap_eV": 0.76, "stable_charges": [1, 0], "transition_levels": [{"charges": "+1/0", "rests_on": "a hydrogen-like model with r²SCAN's band mass", "above_valence_band_eV": 0.76, "below_conduction_band_eV": 0.0, "kind": "shallow donor"}]}}, "DD-RSH-CAM": {"method": {"name": "DD-RSH-CAM supercell at one k-point, with the atoms relaxed from where r²SCAN left them after a search in PBEsol, and corrected for its size, with r²SCAN's changes of energy in a larger supercell of 128 atoms at four k-points", "program": "Our DFT code, after the semilocal runs in VASP 6.6.1, with our own scripts for the search, the relaxations and the size correction", "known_error": "As it's run here, 20 levels of single donors were 0.15 eV from measured ones on average, or 50% of their mean depth, and mostly too deep. For impurities of all sorts it missed our pass mark in Ge, since it lacked over a fifth of the levels and it often mistook the change from one guest to another: 30 levels were 23% of the gap off on average, and mostly too high. The tests of the method as it's run here weren't blind: the calculation, and our rules for which values count, were refined after results on those cases had been seen, though nothing was fitted to them. With an earlier build of VASP, no larger supercell and the atoms held, a blind test missed our pass mark on 17 donors, whose depths were 0.19 eV from measured ones on average (79% of the mean depth)."}, "values": {"host_band_gap_eV": 0.71, "stable_charges": [1, 0], "transition_levels": [{"charges": "+1/0", "rests_on": "a hydrogen-like model with r²SCAN's band mass", "above_valence_band_eV": 0.71, "below_conduction_band_eV": 0.0, "kind": "shallow donor"}]}}}, "formation_energy_from_the_elements_in_mid_gap": {"about": "The guest comes from its element at 0 K, and any atom that it replaces returns to its own, so no compound limits their chemical potentials. The Fermi level is in the middle of HSE06's gap, and each method has its own lowest charge there. The elements have r²SCAN's structures and magnetic orders in each method, but for weak moments and moves worth under 0.05 eV, and any change that r²SCAN found in a larger supercell is added in each. Unless it's noted otherwise, the r²SCAN and rev-vdW-DF2 values are VASP's, shifted by our DFT code's difference from it on single points in r²SCAN. The HSE06 value comes from the same code and supercells as its levels, with no dispersion forces. The rev-vdW-DF2 value comes from single points in VASP on r²SCAN's structures and spins, at each charge within 0.5 eV of the lowest in r²SCAN. HSE06's and rev-vdW-DF2's formation energies haven't been checked against measurements.", "r²SCAN": {"program": "VASP, shifted towards our DFT code", "charge": 1, "energy_eV": 0.47}, "HSE06": {"program": "our DFT code", "charge": 1, "energy_eV": 0.43, "by_charge_with_fermi_level_at_valence_band_top_eV": {"+1": 0.05}}, "rev-vdW-DF2": {"program": "VASP, shifted towards our DFT code", "charge": 1, "energy_eV": 0.37}, "agreement": {"on_the_sign": "they agree", "spread_eV": 0.1, "spread_as_percent_of_the_mean_size": 24}}, "explaining_quantities": {"about": "These are for the first supercell, and the charges that came out stable, except those whose energy is only an estimate. Each functional relaxes from the last one's structure, and stops once it's predicted to gain under 8 meV more (16 in r²SCAN, after its first step), so distances may be a few hundredths of an Å off its own minimum, or still the last one's. One k-point can split bonds that should be equal, by as much as 6% for a soft centre in a narrow gap, and so a splitting of that size doesn't show a real distortion. A guest's move off its site may be false too. Orbitals are Kohn–Sham ones at the supercell's one k-point, which misses the band edges, and count from that functional's own valence-band top with no correction for the cell's charge, so they aren't transition levels. The nearest atoms needn't all be bonded.", "host_band_edges_on_r²SCAN's_structure_with_the_mean_potentials_aligned": {"r²SCAN": {"valence_band_top_eV": 0.0, "conduction_band_bottom_eV": 0.39}, "HSE06": {"valence_band_top_eV": -0.14, "conduction_band_bottom_eV": 0.62}}, "host_static_permittivity_in_r²SCAN_principal_values": [17.6, 17.6, 17.6], "r²SCAN": {"moments_and_shares": "within VASP's atomic spheres", "nearest_atoms_of_the_replaced_atom_Å": {"Ge": [2.45, 2.45, 2.46, 2.46]}, "by_charge": {"+1": {"no_atom_moved_in_this_functional": true, "nearest_atoms_Å": {"Ge": [2.43, 2.44, 2.44, 2.44]}, "guest_off_its_site_Å": 0.01, "largest_move_of_a_host_atom_Å": 0.03, "the_cell's_moment_μB": 0, "highest_filled_orbital": {"eV": -0.29, "percent_on_the_guest": 1}, "lowest_empty_orbital": {"eV": 0.77, "percent_on_the_guest": 13}}}}, "HSE06": {"moments_and_shares": "Hirshfeld's and Voronoi's, in our DFT code", "nearest_atoms_of_the_replaced_atom_Å": {"Ge": [2.45, 2.45, 2.46, 2.46]}, "by_charge": {"+1": {"no_atom_moved_in_this_functional": true, "nearest_atoms_Å": {"Ge": [2.43, 2.44, 2.44, 2.44]}, "guest_off_its_site_Å": 0.01, "largest_move_of_a_host_atom_Å": 0.03, "the_cell's_moment_μB": 0, "highest_filled_orbital": {"eV": -0.37, "percent_on_the_guest": 1}, "lowest_empty_orbital": {"eV": 1.15, "percent_on_the_guest": 12}}}}, "DD-RSH-CAM": {"moments_and_shares": "Hirshfeld's and Voronoi's, in our DFT code", "nearest_atoms_of_the_replaced_atom_Å": {"Ge": [2.45, 2.45, 2.46, 2.46]}, "by_charge": {"+1": {"no_atom_moved_in_this_functional": true, "nearest_atoms_Å": {"Ge": [2.43, 2.44, 2.44, 2.44]}, "guest_off_its_site_Å": 0.01, "largest_move_of_a_host_atom_Å": 0.03, "the_cell's_moment_μB": 0, "highest_filled_orbital": {"eV": -0.33, "percent_on_the_guest": 1}, "lowest_empty_orbital": {"eV": 1.03, "percent_on_the_guest": 12}}}}}, "structure": {"host": {"relaxed_in": "r²SCAN", "relaxed_by": "our DFT code", "origin_choice": 2, "cell": {"a": 5.676}, "sites": [["Ge", "8a", 0.125, 0.125, 0.125]], "starting_structure": "a measured one from the Crystallography Open Database"}, "defect_in_r²SCAN": {"supercell_vectors_Å": [[8.515, -8.515, 0.0], [8.515, 0.0, 8.515], [0.0, -8.515, 8.515]], "the_16_nearest_atoms_from_the_guest_by_charge_Å": {"+1": [["Ge", -1.4, 1.4, 1.41], ["Ge", 1.4, -1.41, 1.41], ["Ge", 1.41, 1.41, -1.41], ["Ge", -1.41, -1.41, -1.4], ["Ge", 0.02, -2.83, -2.83], ["Ge", -0.02, 2.83, -2.83], ["Ge", 2.83, -2.83, -0.02], ["Ge", -2.83, 2.83, -0.02], ["Ge", -2.84, 0.02, -2.83], ["Ge", 2.84, -0.02, -2.83], ["Ge", 2.84, 2.84, 0.04], ["Ge", -2.84, -2.84, 0.04], ["Ge", 0.02, 2.84, 2.85], ["Ge", -0.03, -2.84, 2.85], ["Ge", 2.84, 0.02, 2.85], ["Ge", -2.84, -0.02, 2.85]]}}}, "notes": {"on all the methods": ["Charges from +1 to −1 were calculated, in a supercell of 54 atoms whose images lie 12.0 Å apart. There, at one mean-value k-point, away from Γ, VASP relaxed 21 defect structures with PBEsol, and then, with r²SCAN, the best at each charge that the defect held. A relaxation stops, often at its first step in the second functional, once it is predicted to gain under 4 meV more in the first or 8 meV in the second (16 after its first step), and that gain is counted. One that runs out of steps may have up to 50 meV left. The size correction (after Kumagai and Oba) uses a static permittivity of 17.6. Across a direct gap of only 0.35 eV that permittivity may be too large, and so the correction too small. Of the structures in PBEsol, 8 began from random distortions, at charges of +1 and 0. Where PBEsol left other forms near the best there, the lowest few were relaxed in r²SCAN too. Next, two in PBEsol began from the best structure of a nearby charge. Of the forms from PBEsol, the best with the guest on its site was also relaxed in r²SCAN, however high it lay, at −1. That stage found no clearly lower state that is counted.", "At a charge of +1, it has 4 Ge at 2.44 Å, where Ge had 4 Ge at 2.46 Å.", "With so narrow a gap in r²SCAN the bands are far from parabolic, so the band mass is rough, and so is a shallow level's depth.", "Only the nearest neighbours are listed, so longer bonds may be left out.", "Every value leaves out spin–orbit coupling, which in r²SCAN narrows the host's gap by 0.09 eV (26%).", "The host was relaxed with its symmetry kept. On a coarser k-mesh that both codes took, VASP's gap with the supercell's PAW files differs from our DFT code's in HSE06 by −0.033 eV (−4.3%), and in DD-RSH-CAM by −0.028 eV (−4.0%).", "DD-RSH-CAM's share of exact exchange comes from the electronic permittivity in r²SCAN, and wasn't made self-consistent. Fitted to the screening in the random-phase approximation on r²SCAN's bands, its inverse range is 1.20 Å⁻¹.", "On r²SCAN's lattice Ge's conduction-band bottom lies at Γ in r²SCAN, and in HSE06 the valleys at Γ and L are level to within 0.01 eV. A shallow donor's estimate takes the mass at Γ, which is much lighter, so it is too shallow.", "The search can still miss a lower structure. In 91 settled defects of a random sample, twelve further random starting structures at each charge that they held lowered the least energy at some Fermi level by over 0.1 eV in 11, in r²SCAN's first supercell. The median of those falls was 0.4 eV (17% of the gap), and the largest 1.9 eV. Counting unstable charges too, 27 of 424 states fell by over 0.1 eV. This record's values include no such further random structures.", "To scale any error here, 0.1 eV is 13% of this crystal's gap in HSE06. The tests and other runs of ours that the methods' notes cite mostly used earlier builds of the programs."], "on r²SCAN": ["Aligned by the mean electrostatic potential, HSE06's valence-band top lies 0.14 eV below r²SCAN's, and its conduction-band bottom 0.23 eV above r²SCAN's, whose gap is 0.39 eV with the supercell's settings. Unless it is said below, a deep level stays put while those edges move, so its depth changes by that edge's shift.", "With r²SCAN, VASP also relaxed the states that are stable or nearly so in a larger supercell, of 128 atoms whose images lie 16.1 Å apart, and corrected them likewise. That changed their energies by −0.03 eV at +1. In that cell they and the perfect crystal were last relaxed with four k-points in place of one, which by itself changed their energies by up to 0.01 eV. One more state was run in that cell, but at a charge of −1, a carrier that was held in the first cell didn't stay localised there by our test, which can be too strict, so its energy is less sure. One more state was run in that cell, but at a charge of 0 in a form that isn't r²SCAN's stable one, a carrier that was held in the first cell didn't stay localised there by our test, which can be too strict, so its energy is less sure. The results include those changes, while the structures are the first cell's. Any other charge takes the change of the nearest one that was repeated. Counting from the valence-band top, the first cell alone gave (+1/0) shallow, under 0.01 eV from the conduction-band bottom by a hydrogen-like model.", "The level (+1/0) is shallow: no deeper state of its electron was found by a search that began in PBEsol, and a hydrogen-like model with a calculated band mass of 0.047 free-electron masses binds it by under 0.01 eV. No negative state was found to be stable in the gap (though the crossing (+1/−1) lies only 0.25 eV inside the conduction band).", "At a charge of −1 it or the atoms near it can rearrange, but the best such structure that was found misses being stable by 0.50 eV where it comes nearest: it has 4 Ge at 2.36 to 2.84 Å, where Ge had 4 Ge at 2.46 Å, and lies 0.8 Å off the site.", "The chemical potentials rest on energies at 0 K in r²SCAN, by our DFT code, of the elements, the host and any competing phases, each relaxed within its symmetry and searched for lower magnetic states in small cells. Those phases were picked from lists of known and predicted crystals by earlier calculations and learned potentials' estimates, so one may have been missed. Unmeasured cells that seem to be only the host with a little of the guest weren't counted."], "on HSE06": ["Our DFT code then relaxed the perfect cell and three of the defect's structures in HSE06, on the same lattice. The perfect cell's atoms hardly moved. The valence-band top is the perfect cell's highest level, moved by HSE06's step from its k-point to the true top, and the gap of 0.8 eV is HSE06's by our DFT code.", "At each structure's end our DFT code searched for a lower electronic state, with the net spin free. The atoms were held in that search, so it can miss a state that is lower only once they have moved. For the states that count it found none more than 0.03 eV lower.", "With r²SCAN, VASP also relaxed the states that are stable or nearly so in a larger supercell, of 128 atoms whose images lie 16.1 Å apart, and corrected them likewise. That changed their energies by −0.03 eV at +1. In that cell they and the perfect crystal were last relaxed with four k-points in place of one, which by itself changed their energies by up to 0.01 eV. One more state was run in that cell, but at a charge of −1, a carrier that was held in the first cell didn't stay localised there by our test, which can be too strict, so its energy is less sure. One more state was run in that cell, but at a charge of 0 in a form that isn't r²SCAN's stable one, a carrier that was held in the first cell didn't stay localised there by our test, which can be too strict, so its energy is less sure. HSE06 wasn't run in that cell, and its energies at those charges are given the same changes. Any other charge takes the change of the nearest one that was repeated.", "As the Fermi level rises through the gap, the defect's charge goes from +1 to 0. (+1/0) is shallow: no deeper state of its electron was found, and a hydrogen-like model with a calculated band mass of 0.047 free-electron masses binds it by under 0.01 eV. No negative state was found to be stable in the gap (though the crossing (+1/−1) lies only 0.33 eV inside the conduction band).", "Counting from the valence-band top, the study from r²SCAN's energies, in the same gap, has (+1/0) shallow, under 0.01 eV from the conduction-band bottom by a hydrogen-like model.", "At a charge of −1 it can rearrange, but the best such structure that was found misses being stable by 0.67 eV where it comes nearest: it has 4 Ge at 2.35 to 2.82 Å, where Ge had 4 Ge at 2.46 Å, and lies 0.8 Å off the site.", "The defect's own relaxation in HSE06 gained 0.00 eV at +1, 0.00 eV at 0 and 0.01 eV at −1.", "A shallow level's depth isn't the hybrid's own, since the model takes the mass and permittivity that the study in r²SCAN used."], "on DD-RSH-CAM": ["Our DFT code then relaxed the perfect cell and three of the defect's structures in DD-RSH-CAM, on the same lattice. The perfect cell's atoms hardly moved. The valence-band top is the perfect cell's highest level, moved by DD-RSH-CAM's step from its k-point to the true top, and the gap of 0.7 eV is DD-RSH-CAM's by our DFT code. DD-RSH-CAM's share of exact exchange falls from 100% at short range to 6% at long range, which is the inverse of the crystal's electronic permittivity, and is half way between at 0.4 Å.", "At each structure's end our DFT code searched for a lower electronic state, with the net spin free. The atoms were held in that search, so it can miss a state that is lower only once they have moved. For the states that count it found none more than 0.03 eV lower.", "With r²SCAN, VASP also relaxed the states that are stable or nearly so in a larger supercell, of 128 atoms whose images lie 16.1 Å apart, and corrected them likewise. That changed their energies by −0.03 eV at +1. In that cell they and the perfect crystal were last relaxed with four k-points in place of one, which by itself changed their energies by up to 0.01 eV. One more state was run in that cell, but at a charge of −1, a carrier that was held in the first cell didn't stay localised there by our test, which can be too strict, so its energy is less sure. One more state was run in that cell, but at a charge of 0 in a form that isn't r²SCAN's stable one, a carrier that was held in the first cell didn't stay localised there by our test, which can be too strict, so its energy is less sure. DD-RSH-CAM wasn't run in that cell, and its energies at those charges are given the same changes. Any other charge takes the change of the nearest one that was repeated.", "As the Fermi level rises through the gap, the defect's charge goes from +1 to 0. (+1/0) is shallow: no deeper state of its electron was found, and a hydrogen-like model with a calculated band mass of 0.047 free-electron masses binds it by under 0.01 eV. No negative state was found to be stable in the gap (though the crossing (+1/−1) lies only 0.28 eV inside the conduction band).", "Counting from the valence-band top, the study from r²SCAN's energies, in HSE06's gap of 0.8 eV, has (+1/0) shallow, under 0.01 eV from the conduction-band bottom by a hydrogen-like model.", "At a charge of −1 it can rearrange, but the best such structure that was found misses being stable by 0.56 eV where it comes nearest: it has 4 Ge at 2.35 to 2.79 Å, where Ge had 4 Ge at 2.46 Å, and lies 0.8 Å off the site.", "The defect's own relaxation in DD-RSH-CAM gained 0.00 eV at +1, 0.00 eV at 0 and 0.01 eV at −1.", "A shallow level's depth isn't the hybrid's own, since the model takes the mass and permittivity that the study in r²SCAN used."]}, "run_times": ["HSE06 single point, with a search for lower states, in our DFT code (54 atoms): 136 s on 8 vCPUs (AMD EPYC).", "HSE06 relaxation, with a search for lower states, in our DFT code, 4 runs (54 atoms): 59 to 579 s each on 8 vCPUs (AMD EPYC).", "HSE06 band edges of the host in our DFT code (2 atoms): 6 s on 16 vCPUs (AMD EPYC).", "DD-RSH-CAM single point, with a search for lower states, in our DFT code (54 atoms): 165 s on 8 vCPUs (AMD EPYC).", "DD-RSH-CAM relaxation, with a search for lower states, in our DFT code, 4 runs (54 atoms): 87 to 956 s each on 8 vCPUs (AMD EPYC, Intel Xeon).", "DD-RSH-CAM band edges of the host in our DFT code (2 atoms): 5 s on 16 vCPUs (AMD EPYC).", "HSE06 single point of a reference in our DFT code, 2 runs (2 to 4 atoms): 9 to 16 s each on 8 vCPUs (AMD EPYC).", "r²SCAN single point, with a search for lower states, in our DFT code, 2 runs (54 atoms): 27 to 48 s each on 8 vCPUs (AMD EPYC).", "r²SCAN single point of a reference in our DFT code, 2 runs (2 to 4 atoms): 3 to 4 s each on 8 vCPUs (AMD EPYC)."]}